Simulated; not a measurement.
{"formula": "Ba2AgAu6Ga", "space_group": "R-3m", "property": "electric field gradients and quadrupole couplings", "method": {"name": "r²SCAN", "program": "dft", "known_error": "These runs use's own PAW data, which differ from the ground state's."}, "notes": ["The gradients are for atoms at rest. Vzz is the tensor's principal value of largest size. A coupling is the size of eQVzz/h, for the isotope's tabulated quadrupole moment Q (Stone, IAEA, INDC(NDS)-0833, 2021).", "Spin–orbit coupling is left out, which can move the gradients at and beside Au. In our tests it moved some heavy elements' by next to nothing, and Bi's in Bi₂Se₃ by over half."], "caution": "Some of these results are doubtful; see the notes after them.", "structure": {"cell": {"a": 6.843, "c": 18.753}, "sites": [["Ba", "6c", 0, 0, 0.2791], ["Ag", "3a", 0, 0, 0], ["Au", "18h", 0.1391, 0.8609, 0.1145], ["Ga", "3b", 0, 0, 0.5]], "relaxed_in": "r²SCAN", "starting_structure": "a calculated one from the Alexandria database"}, "values": {"sites": {"Ba": {"Vzz_1e21_V_per_m2": -1.49, "asymmetry": 0.02, "isotope": "137Ba", "quadrupole_coupling_size_MHz": 8.53, "highest_NQR_line_MHz": 4.26}, "Ag": {"Vzz_1e21_V_per_m2": -11.4, "asymmetry": 0.01}, "Au": {"Vzz_1e21_V_per_m2": -25.7, "asymmetry": 0.3, "Vzz_axis": "towards a neighbouring Ga", "isotope": "197Au", "quadrupole_coupling_size_MHz": 340, "highest_NQR_line_MHz": 172}, "Ga": {"Vzz_1e21_V_per_m2": 6.92, "asymmetry": 0.0, "isotope": "69Ga", "quadrupole_coupling_size_MHz": 28.6, "highest_NQR_line_MHz": 14.3}}}, "ground_state": {"method": "r²SCAN", "program": "dft", "energy_above_hull_meV_per_atom": 74, "magnetic_order": "none"}, "notes_on_the_results": {"notes": ["By Löwdin's projections in the DFT code, Au's d orbitals hold 9.73 electrons, and dxy + dx²−y² − (dxz + dyz)/2 − dz² is +0.07, with z along the axis of Vzz. These counts move charge from anions to cations, so they compare only between sites with like neighbours, and to about 0.03 electron. A positive imbalance makes Vzz more positive, but uneven p orbitals, which aren't counted, often outweigh it.", "The gradient at Au is less sure than the known error says. Those of linear gold(I) were 11 to 38% too small, and those of square-planar gold(III) up to 1.9 mm/s off, most of all where the measured one is near zero.", "At Ba, Ag and Ga, a coarser mesh of k-points may change the gradient by up to a quarter, or by 0.04 × 10²¹ V/m² where it is small.", "The remaining notes are on the crystal's structure and ground state.", "The crystal's relaxation began in space group C2/m with 10 atoms in the primitive cell, and ended within 0.03 Å of the higher symmetry of space group R-3m."]}, "run_times": {"this_property": ["r²SCAN single point with electric field gradients (10 atoms, 1,584 k-points): 1.8 min on 16 vCPUs (Intel Xeon).", "r²SCAN single point with electric field gradients on a coarser k-mesh as a check (10 atoms, 756 k-points): 4.2 min on 4 vCPUs (Intel Xeon).", "r²SCAN single point (10 atoms, 336 k-points): 18 s on 16 vCPUs (AMD EPYC).", "Together these used 51 vCPU-minutes."]}}